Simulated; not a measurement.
{"formula": "Ca3TeO6", "space_group": "P2_1/c", "property": "point defect", "of": {"defect": "O vacancy", "site": ["O", "4e", 0.1689, 0.1784, 0.4505]}, "method": {"name": "HSE06 supercell at one k-point, with the atoms held where r²SCAN left them after a search in PBEsol, and corrected for its size", "program": "VASP 6.6.1, with our DFT code for the band gap and the permittivities, and pydefect 0.10.1 for the correction", "known_error": "Seven anion vacancies' levels were 0.5 eV from measured ones on average."}, "notes": ["Charges from +2 to 0 were calculated, in a supercell of 80 atoms whose images lie 11.1 Å apart. There, at one mean-value k-point, away from Γ, VASP relaxed nine defect structures with PBEsol, and then, with r²SCAN, the best at each charge that the defect held. A relaxation stops, often at its first step in the second functional, once it is predicted to gain under 4 meV more in the first or 8 meV in the second, and that gain is counted. One that runs out of steps may have up to 50 meV left. The size correction (after Kumagai and Oba) uses a static permittivity of 11.5 to 17.8 by axis. Of three sites it is on the one that is lowest at a charge of +2, by 0.15 and 0.23 eV in PBEsol. Its other charges were started only there, and on another site its levels may differ.", "VASP then ran HSE06 on three of the defect's structures and on the perfect cell, with the atoms held. Those are the states that were stable in r²SCAN or might become so, and the hybrid hasn't tested any other charge. The valence-band top is the perfect cell's highest level, moved by r²SCAN's step from its k-point to the true top, and the gap of 5.5 eV is HSE06's by our DFT code. These values leave out spin–orbit coupling, which hardly changes the ground state's gap.", "Only the nearest neighbours are listed, so longer bonds may be left out.", "The remaining notes are on the crystal's structure and ground state.", "The gap in r²SCAN is typically 20 to 30% too narrow, by our tests."], "caution": "Some of these results are doubtful; see the notes after them.", "values": {"host_band_gap_eV": 5.45, "stable_charges": [2, 0], "further_charges_may_be_stable": true, "transition_levels": [{"charges": "+2/0", "above_valence_band_eV": 2.49, "below_conduction_band_eV": 2.96}]}, "structure": {"cell": {"a": 5.566, "b": 5.812, "c": 9.742, "beta": 124.55}, "sites": [["Ca", "2a", 0, 0, 0], ["Ca", "4e", 0.2288, 0.0549, 0.745], ["Te", "2d", 0.5, 0, 0.5], ["O", "4e", 0.1689, 0.1784, 0.4505], ["O", "4e", 0.26, 0.7258, 0.43], ["O", "4e", 0.3885, 0.0542, 0.2752]], "relaxed_in": "r²SCAN", "starting_structure": "a calculated one from the Materials Project"}, "ground_state": {"method": "r²SCAN", "program": "our DFT code", "energy_above_hull_meV_per_atom": 0, "magnetic_order": "none"}, "notes_on_the_results": {"notes": ["As the Fermi level rises through the gap, the defect's charge goes from +2 to 0. (+2/0) lies 2.49 eV above the valence-band top and 2.96 eV below the conduction-band bottom. It takes more than one electron at once (negative U), and there the charge +1 lies 0.11 eV higher. No negative state was found to be stable in the gap.", "Counting from the valence-band top, the study from r²SCAN's energies, in the same gap, has (+2/0) at 2.44 eV.", "At a charge of +2, one O atom nearby moves 1.5 Å, to lie between two empty sites, and then has 1 Te at 1.89 Å and 3 Ca at 2.45 to 2.54 Å. At a charge of 0, its nearest Te (at first 1.92 Å away) moves about 0.2 Å inwards, and its nearest Ca (at first 2.26 Å away) moves about 0.05 Å outwards.", "At a charge of 0, HSE06 leaves a force of 0.8 eV/Å, net of any in the perfect cell, on an atom, so that state might gain up to some tenths of an eV by relaxing.", "No run was made at a negative charge, since the search stops where PBEsol shows no level of the defect's own for more electrons, so such a state isn't ruled out.", "HSE06 often makes so wide a gap too narrow, by a few tenths of an eV or, in the widest, by over 2 eV, so levels may lie further from one edge or both than is given, and one just inside the true gap may be missed.", "Another form of this crystal is 2 meV per atom lower, so this one may be unstable to a distortion that this supercell can't hold."]}, "run_times": {"this_property": ["Our DFT code, r²SCAN single point (20 atoms, 36 k-points): 16 s on 4 vCPUs (AMD EPYC).", "Our DFT code, HSE06 single point with band energies (20 atoms, 24 k-points, bands at 5 k-points): 96 s on 16 vCPUs (AMD EPYC).", "Our DFT code, r²SCAN single point with band energies (20 atoms, 72 k-points, bands at 4 k-points): 18 s on 4 vCPUs (AMD EPYC).", "Our DFT code, r²SCAN DFPT Γ-point phonons, permittivity and Born charges with their ground state (20 atoms, 36 k-points, further k-points of its own for the field's response): 42 s on 16 vCPUs (AMD EPYC).", "pydefect, finite-size charge corrections, 10 runs: 2 to 3 s each on 4 vCPUs, summing to 22 s.", "Its runs, timed or not, include those on the perfect crystal, and the semilocal search for the defect's structures."]}}